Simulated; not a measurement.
{"formula": "Nb2AlB6", "space_group": "P6/mmm", "property": "relaxed structure and formation energy", "method": {"name": "r²SCAN", "program": "dft", "known_error": "On alloys and other crystals with few anions or none in our tests, it missed measured formation enthalpies by 0.05 eV per atom and volumes by 1.5% on average. Its competing phases and elements may have used any of our builds. Put on one zero, their energies agreed within 0.13 meV per atom in nine of ten, but about one magnetic run in fifty ended in another state."}, "notes": ["A learned potential took the relaxation's first steps, and DFT finished it. No distortion of lower symmetry was looked for, except any that an order of spins or orbitals brings, so the crystal may be unstable against one.", "The hull is built from a list of measured and predicted phases of these elements, in the same method. Most of those were relaxed by a learned potential and then loosely by DFT, which in a few left the potential's cell as it was.", "In our tests the cohesive energies of 22 transition metals missed by 0.4 eV per atom on average, and a compound carries its elements' errors in proportion.", "The states at the Fermi level are averaged over about 0.1 eV.", "The formation energy is relative to bcc Nb, fcc Al and α-rhombohedral B."], "values": {"formation_energy_eV_per_atom": -0.492, "energy_above_hull_meV_per_atom": 64, "cohesive_energy_eV_per_atom": 6.45, "band_gap_eV": 0.0, "states_at_fermi_level_per_eV_per_atom": 0.23, "unenhanced_sommerfeld_coefficient_mJ_per_K2_per_mol_of_atoms": 0.55, "density_g_per_cm3": 5.73, "volume_Å3_per_atom": 8.95, "magnetic_order": "none", "dimensions_of_bonding": 3, "is_polar": false, "nearest_neighbours_Å": {"B–B": 1.74, "Al–B": 2.41, "Nb–B": 2.43}, "neighbours": {"Nb": "12 B at 2.43 Å, 3 Al at 3.05 Å and 5 Nb (3 at 3.05 and 2 at 3.32 Å)", "Al": "12 B at 2.41 Å and 6 Nb at 3.05 Å", "B": "3 B (2 at 1.74 and 1 at 1.81 Å), 2 Al at 2.41 Å and 4 Nb at 2.43 Å"}, "shortest_distances_of_other_pairs_Å": {"Al–Al": 3.32}, "lowest_mixture_of_other_formulas": [{"formula": "Nb5B12", "space_group": "R-3m", "share_of_atoms": 0.756, "formation_energy_eV_per_atom": -0.719, "structure_is_from": "our own calculations"}, {"formula": "Al23B50", "space_group": "P-1", "share_of_atoms": 0.195, "formation_energy_eV_per_atom": -0.065, "structure_is_from": "the Materials Project"}, {"formula": "Al", "share_of_atoms": 0.05}], "energy_above_that_mixture_meV_per_atom": 64}, "structure": {"cell": {"a": 5.288, "c": 3.325}, "sites": [["Nb", "2c", "1/3", "2/3", 0], ["Al", "1a", 0, 0, 0], ["B", "6k", 0.3293, 0, 0.5]], "relaxed_in": "r²SCAN", "before_relaxation": {"source": "a calculated one from the Alexandria database", "space_group": "P6/mmm", "cell": {"a": 5.313, "c": 3.345}, "sites": [["Nb", "2c", "1/3", "2/3", 0], ["Al", "1a", 0, 0, 0], ["B", "6k", 0.329, 0, 0.5]]}}, "notes_on_the_results": {"notes": ["Another structure of this formula, one from the Materials Project in space group P6/mmm too but with its atoms arranged differently, lies 21 meV per atom below the crystal. That structure has a formation energy of −0.513 eV per atom and 9.0 Å³ per atom, and is listed with 9 atoms in its primitive cell. On its own mesh of k-points, that structure's gap is zero in r²SCAN.", "No moments survive from a start with parallel spins."]}, "run_times": {"relaxation_and_ground_state": ["The learned potential PET-MAD, first guess at the structure, which DFT may not use (9 atoms): 11 s on 4 vCPUs (Intel Xeon).", "r²SCAN single point, 4 runs (9 atoms): from 4 s (539 k-points, light settings) to 6 s (1,500 k-points) on 4 vCPUs (AMD EPYC), summing to 20 s.", "r²SCAN relaxation (9 atoms, 539 k-points, 6 steps): 9 s on 4 vCPUs (AMD EPYC).", "r²SCAN single point with band energies (9 atoms, 768 k-points, bands at 232 k-points): 8 s on 4 vCPUs (AMD EPYC).", "Together these used 3.2 vCPU-minutes."]}}